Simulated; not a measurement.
{"formula": "ScMg3Ni4", "space_group": "P4/mmm", "property": "magnetic ground state among collinear orders", "method": {"name": "r²SCAN", "program": "dft", "known_error": "On metals of V to Ni other than oxides and halides in our tests, it told rightly whether a magnet has a net moment or is an antiferromagnet in 82 of 96, made strong magnets' net moments 14% too large on average, and gave moments to 13 of 22 that have no magnetic order. Its competing phases and elements may have used any of our builds. Put on one zero, their energies agreed within 0.13 meV per atom in nine of ten, but about one magnetic run in fifty ended in another state."}, "notes": ["The moments are spins alone, and a site's is that within a sphere whose radius is about 0.4 of its atom's shortest bond.", "A label such as Ni1 counts that element's sites, in the structure's order.", "The polarisation is averaged over about 0.1 eV.", "Moments that are too large can reverse the polarisation's sign, as they do in iron.", "In our tests r²SCAN made most magnetic metals' net moments too large, a few by over half. A weak moment can be several times too large, and even a large one may not be real."], "caution": "Some of these results are doubtful; see the notes after them.", "values": {"magnetic_order": "ferromagnetic", "kind_of_order_is_decided_in_this_method": true, "net_moment_μB_per_formula_unit": 0.74, "magnetisation_T": 0.075, "site_moments_μB": {"Ni1": 0.13, "Ni2": 0.36}, "spin_polarisation_at_fermi_level_percent": 8, "list_of_orders": [{"order": "parallel spins", "energy_meV_per_magnetic_atom": 0}, {"order": "spins opposed in none of the Ni2–Ni2 pairs at 2.96 Å, none at 3.09 Å and all at 9.03 Å", "energy_meV_per_magnetic_atom": 7.3}, {"order": "spins opposed in all of the Ni2–Ni2 pairs at 2.96 Å, none at 3.09 Å and none at 9.03 Å", "energy_meV_per_magnetic_atom": 8.2}, {"order": "spins opposed in none of the Ni2–Ni2 pairs at 2.96 Å, half at 3.09 Å and none at 9.03 Å (0.2 μB on Ni)", "energy_meV_per_magnetic_atom": 10.0}]}, "structure": {"cell": {"a": 3.087, "c": 11.989}, "sites": [["Sc", "1a", 0, 0, 0], ["Mg", "1b", 0, 0, 0.5], ["Mg", "2g", 0, 0, 0.2543], ["Ni", "2h", 0.5, 0.5, 0.1267], ["Ni", "2h", 0.5, 0.5, 0.3765]], "relaxed_in": "r²SCAN", "starting_structure": "a calculated one from the Alexandria database"}, "ground_state": {"method": "r²SCAN", "program": "dft", "energy_above_hull_meV_per_atom": 101}, "notes_on_the_results": {"notes": ["By their coarse meshes of k-points, the list's energies can be several meV off.", "DFT often gives a metal weak moments that the real one lacks, so this one's may not be real.", "This is the lowest state found from 14 collinear starts. The list's distances and energies, per magnetic atom, are from rougher runs with fewer k-points, on the structure relaxed from parallel spins. With the two compared states relaxed and with the full k-points, the best other state lies 6.4 meV per magnetic atom higher. The list leaves out further states, from +10.3 up. The atoms that count as magnetic here are half of the Ni."]}}